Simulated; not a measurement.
{"fragment": "Mo(OH)Cl", "formula": "MoHOCl", "face": "β-Mo₂N(001)", "about": "Part of a network of reactions for the thermal atomic layer deposition of Mo2N on itself. The slab was cut from the crystal at rev-vdW-DF2's lattice (a = 4.244, c = 7.987 Å), and is 10.3 Å thick, with its lowest 67% of atoms held and Mo and N outermost. In rev-vdW-DF2 it had the lowest surface energy of 12 endings with the film's own formula, of 8 low-index faces that aren't polar, each in its smallest cell. In rev-vdW-DF2's tests of this slab with Cl, CO and an adatom, a finer k-mesh than the energies' moved an energy of adsorption by up to 0.03 eV (1.3%), a wider cell (where the site was the same) by 0.01 eV (0.4%), and more held layers by 0.01 eV (0.6%), where the percentages are of those energies' mean size. In rev-vdW-DF2 3.5% of the bulk crystal's phonon modes are imaginary, down to 125i cm⁻¹, so it may distort, though this slab didn't. By that functional's static energies this ending would take up more N wherever the film is stable, so a lone fragment here binds to a face that would probably be partly covered. Vibrations are taken on a rigid slab, so by the reduced mass the stretch of a bond to one of its N, other than H's, can be a quarter or more too low. The film is taken to be this form of the crystal, though it may grow in another, or be amorphous.", "method": "Plane-wave PAW DFT. rev-vdW-DF2 made the structures and vibrations, from starts that learned potentials proposed, and r²SCAN+rVV10, optB88-vdW and RPBE are single points on those structures. optB88-vdW is close kin to rev-vdW-DF2, so their agreement shows little, and RPBE has no dispersion, so it binds large fragments too weakly. A star marks what is adsorbed. Each fragment is alone in its cell on a clean face, where a film that grows is crowded and rough. Energies are electronic, with no zero-point energy unless they say so. The slab is Mo72N36, with its lowest 72 atoms held, in a cell of 1.08 nm² by 25 Å, with a dipole correction. Its k-mesh is 2×2 shifted for structures and 3×3 shifted for energies, which are extrapolated from a Gaussian smearing of 0.2 eV. Each energy had a search for lower electronic states. rev-vdW-DF2's also tested for a magnet, and the other methods have spin only where it found one. Free molecules and solids were relaxed in rev-vdW-DF2 too, in cells and meshes of their own, and each method has one cutoff for them and the slab. Atoms count as bonded within 1.22 times the sum of their covalent radii plus 0.1 Å, and hollows of different stacking aren't told apart. Wavenumbers are with the slab held still, so by the reduced mass the stretch of a bond to one of its atoms is too low, by up to about half where that atom is much the lighter.", "search": "The learned potential PET-MAD relaxed 112 starts, which were made by docking it at random sites. It then tried 64 changes to the lowest. Another learned potential relaxed 144 more starts. DFT relaxed 2 of the proposed structures.", "known_errors": ["Against 9 binding energies of H, O and small molecules on Ru, Rh and Ir, derived from measurements, the mean absolute error was 0.33 eV (29% of the mean size) in rev-vdW-DF2, 0.49 (43%) in r²SCAN+rVV10, 0.33 (29%) in optB88-vdW and 0.29 (25%) in RPBE. In rev-vdW-DF2, all of them were too strong. RPBE's error is mostly that of NH₃ and two alkanes, which it binds too weakly or not at all. In rev-vdW-DF2, 7 differences between them of over 0.2 eV (0.61 on average) were 25% off, and 100% had the right sign. So rev-vdW-DF2 missed our pass mark (0.2 eV and 25%, with differences under 50% off and 85% right in sign). Trends between faces are barely tested. No measured case had a halogen, a precursor or a large ligand, or was on Mo or a compound.", "In all 26 whole reactions that were checked against tabulated enthalpies (of metal halides, carbonyls and RuO₄), all four methods put the way from the gaseous precursor to the film too far uphill, by a mean 1.6 to 1.9 eV a molecule (47% to 57% of the mean size). Their spread doesn't show this error, and how it's shared among the steps is unknown.", "A random 75 early fragments were searched again, about three times as hard and from another seed. In rev-vdW-DF2 that found a state over 0.1 eV lower (3% of a mean formation energy) in 6 of them, by at most 0.8 eV. The larger ones among them had had about 50 to 65 starts on PET-MAD, where later ones have 112."], "first_starts_that_became_something_else_on_PET-MAD": {"Mo(OH)* + Cl*": 5}, "formation_energy_eV": {"reaction": "Mo(solid) + HCl(g) + H2O(g) → Mo(OH)Cl* + H2(g)", "rev-vdW-DF2": -2.11, "r²SCAN+rVV10": -2.29, "optB88-vdW": -2.33, "RPBE": -1.2, "range": "1.13 eV, 57% of their mean size (0.22 eV without RPBE)", "signs": "agree"}, "in_rev-vdW-DF2": {"bonded": "Mo to 4 Mo; Cl to 1 Mo; O to 1 Mo", "bonds_to_the_slab_Å": {"Mo1–Mo(s)": [2.29, 2.81, 2.82, 3.0], "Cl2–Mo(s)": [2.52], "O3–Mo(s)": [2.15]}, "own_bonds_Å": {"Mo1–Cl2": 2.38, "Mo1–O3": 2.04, "O3–H4": 0.98}, "bader_charge_e": -0.57, "bader_charges_e": {"Mo1": 0.61, "Cl2": -0.6, "O3": -1.14, "H4": 0.55}, "work_function_eV": {"clean": 4.15, "with_it": 4.01}, "d_band_centre_of_the_bonded_atoms_when_clean_eV": -0.3, "largest_move_of_a_slab_atom_Å": 0.34, "wavenumbers_cm-1": "90 103 128 187 199 211 307 350 503 604 709 3591", "poses_and_their_eV_above_it_on_the_structures_mesh": [["Mo to 4 Mo; Cl to 1 Mo; O to 1 Mo", 0.0], ["Mo to 4 Mo; Cl to 1 Mo; O to 1 Mo", 0.05]], "structure_Å": "Mo1 0.00 0.00 1.60; Cl2 1.50 -1.73 2.27; O3 -1.58 1.26 1.91; H4 -2.35 0.84 2.35; Mo(s) -1.67 -1.66 -0.26; Mo(s) 1.12 1.11 -0.06; Mo(s) -1.77 1.20 -0.22; Mo(s) 1.18 -1.79 -0.23"}, "run_times": ["a search for a fragment's poses with the learned potential PET-MAD (112 atoms): 1,329 s on 16 vCPUs (Intel Xeon).", "relaxations with a learned potential, and not DFT (112 atoms): 22 s on one shared H100.", "rev-vdW-DF2 relaxation of a slab, 3 runs (108 to 112 atoms): 56 to 684 s each on 16 vCPUs (AMD EPYC, Intel Xeon).", "rev-vdW-DF2 single point on a slab, with a search for lower electronic states, 3 runs (108 to 112 atoms): 35 to 1,584 s each on 16 vCPUs (AMD EPYC, Intel Xeon).", "r²SCAN+rVV10 single point on a slab, with a search for lower electronic states, 2 runs (108 to 112 atoms): 184 to 332 s each on 16 vCPUs (AMD EPYC, Intel Xeon).", "optB88-vdW single point on a slab, with a search for lower electronic states, 2 runs (108 to 112 atoms): 79 to 247 s each on 16 vCPUs (AMD EPYC, Intel Xeon).", "RPBE single point on a slab, with a search for lower electronic states, 2 runs (108 to 112 atoms): 55 to 180 s each on 16 vCPUs (AMD EPYC, Intel Xeon).", "rev-vdW-DF2 force constants of an adsorbate by finite differences in the DFT code (112 atoms): 577 s on 16 vCPUs (AMD EPYC)."]}